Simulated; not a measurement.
{"formula": "MgBeSn2P4", "space_group": "I-4", "property": "point defect", "of": {"defect": "Pr on Mg's site"}, "method": {"name": "r²SCAN supercell at one k-point, searched from several starting structures in PBEsol, corrected for its size, and set against HSE06's band edges, with the 4f electrons of Pr held in the core, as many as Pr³⁺ has", "program": "VASP 6.6.1, with our DFT code for the band edges and the permittivity, and pydefect 0.10.1 for the correction", "known_error": "This sort of defect wasn't checked systematically, but donors' levels deeper than 0.1 eV were 0.4 eV from measured ones on average, and anion vacancies' 0.6 eV; any level at which the 4f shell of Pr gains or loses an electron is missing, and so is any charge that needs one; formation energies were 0.5 eV off for Schottky and Frenkel pairs, nearly all in halides, and a like calculation of neutral oxygen vacancies was 0.8 eV off."}, "notes": ["Charges from +1 to −1 were calculated, in a supercell of 48 atoms whose images lie 10.5 Å apart. There, at one mean-value k-point, away from Γ, VASP relaxed nine defect structures with PBEsol, and then, with r²SCAN, the best at each charge that the defect held. A relaxation stops, often at its first step in the second functional, once it is predicted to gain under 4 meV more in the first or 8 meV in the second, and that gain is counted. One that runs out of steps may have up to 50 meV left. The size correction (after Kumagai and Oba) uses a static permittivity of 11.4 to 11.7 by axis.", "This Pr has its usual valence at a charge of +1, so at −1 the last electrons may be trapped on the host's atoms beside it. Only the nearest neighbours are listed, so longer bonds may be left out.", "The remaining notes are on the crystal's structure and ground state.", "The gap in r²SCAN is typically 20 to 30% too narrow, by our tests."], "structure": {"cell": {"a": 5.613, "c": 11.34}, "sites": [["Mg", "2a", 0, 0, 0], ["Be", "2c", 0, 0.5, 0.25], ["Sn", "2b", 0, 0, 0.5], ["Sn", "2d", 0, 0.5, 0.75], ["P", "8g", 0.2251, 0.2739, 0.1346]], "relaxed_in": "r²SCAN", "starting_structure": "a calculated one from the Open Quantum Materials Database"}, "values": {"host_band_gap_eV": 1.88, "stable_charges": [1, -1], "transition_levels": [{"charges": "+1/-1", "above_valence_band_eV": 1.59, "below_conduction_band_eV": 0.28}], "formation_energy_with_fermi_level_at_valence_band_top_eV": {"+1": 1.35, "0": 3.08, "-1": 4.53}, "formation_energy_with_fermi_level_in_mid_gap_eV": 2.29, "growth_for_these_energies": {"favours_the_defect": "most", "chemical_potentials_from_elements_at_0_K_eV": {"Pr": -3.36, "Mg": -1.32}, "in_equilibrium_with": ["the phases into which the crystal would decompose, in its place", "elemental Sn", "solid MgSnP₂ from the Materials Project", "solid MgP₄ from the Materials Project", "solid PrP from the Materials Project"]}, "capture_of_a_carrier": {"charge_before": -1, "captures": "hole", "zero_phonon_line_eV": 1.45, "relaxation_energy_eV": 0.69, "mean_phonon_energy_meV": 14, "huang_rhys_factor": 49.1, "classical_barrier_to_nonradiative_capture_eV": 0.21, "emission_peak_if_radiative_eV": 0.76, "emission_width_at_300_K_eV": 0.45}}, "ground_state": {"method": "r²SCAN", "program": "our DFT code", "energy_above_hull_meV_per_atom": 30, "magnetic_order": "none"}, "notes_on_the_results": {"notes": ["Aligned by the mean electrostatic potential, HSE06's valence-band top lies 0.28 eV below r²SCAN's, and its conduction-band bottom 0.14 eV above r²SCAN's, whose gap is 1.46 eV with the supercell's settings. These values leave out spin–orbit coupling, which narrows the ground state's gap by 0.02 eV. Unless it is said below, a deep level stays put while those edges move, so its depth changes by that edge's shift.", "The level (+1/−1) takes more than one electron at once (negative U), and there the charge 0 lies 0.14 eV higher.", "At a charge of +1, it has 4 P at 2.77 Å, where Mg had 4 P at 2.51 Å. At a charge of −1, it has 4 P at 2.72 to 2.99 Å and 1 Sn at 3.29 Å, where Mg had 4 P at 2.51 Å, and lies 0.7 Å off the site, and one P atom has moved 0.9 Å off its site, and two P have formed a bond of 2.24 Å.", "These energies put the crystal 30 meV per atom above its competing phases of other formulas, which is within the functional's error, so it is taken as level with them, which narrows the chemical potentials' range or fixes them.", "At a charge of −1 the defect can capture a hole from the valence-band top, which frees 1.45 eV. The atoms then move, by 11.9 amu^½ Å in mass-weighted distance, and give 0.69 eV to phonons, so the emission peaks at 0.76 eV. Of that relaxation, 0.03 eV is the correction for the cell's size, mostly for the ions' polarisation beyond it. The motion and its forces are only those within the cell. By the forces that set off that motion, the phonons' mean energy is 14 meV, and so the Huang–Rhys factor is 49. That makes the band 0.23 eV wide at half its height in the cold, and 0.45 eV at 300 K. The two states' parabolas cross 0.21 eV up, which is the classical barrier to capture without light. Any error in HSE06's gap passes into these energies. This capture is at the level (0/−1), 1.45 eV above the valence-band top and 0.42 eV below the conduction-band bottom. That isn't among the levels above, since the state at a charge of 0 misses being stable by 0.14 eV where it comes nearest. In that state, with one unpaired electron and 34% of the atoms' spin on one Pr and three Sn, it has 4 P at 2.75 to 2.79 Å, where Mg had 4 P at 2.51 Å. Stiff modes rule the phonons' mean energy, so the Huang–Rhys factor is a lower bound. This isn't the light of a transition within Pr's own d or f shells, which wasn't calculated. In our tests in GaN, this method's emission peaks were 0.15 to 0.9 eV too low.", "The 4f electrons of Pr are held in the core, so any band edge, level or trapping that they would bring is left out. At a charge of −1 the extra electrons spread widely from each of the search's usual starting structures that settled in PBEsol, whose conduction band lies too low. So two distorted starting structures were relaxed again at a k-point where that band lies 0.30 eV higher. The lowest structure that kept those electrons localised was relaxed in r²SCAN at the usual k-point, and kept them there too."]}, "run_times": {"this_property": ["Our DFT code, r²SCAN single point (8 atoms, 4×4×4 k-mesh): 4 s on 4 vCPUs (AMD EPYC).", "Our DFT code, HSE06 single point with band energies (8 atoms, 75 k-points, bands at 3 k-points): 85 s on 16 vCPUs (Intel Xeon).", "Our DFT code, r²SCAN single point with band energies (8 atoms, 5×5×5 k-mesh, bands at 4 k-points): 6 s on 4 vCPUs (Intel Xeon 6975P-C).", "Our DFT code, r²SCAN DFPT Γ-point phonons, permittivity and Born charges with their ground state (8 atoms, 75 k-points, further k-points of its own for the field's response): 62 s on 4 vCPUs (Intel Xeon Platinum 8488C).", "pydefect, finite-size charge corrections, 11 runs: 2 to 3 s each on 4 vCPUs (Intel Xeon), summing to 24 s.", "Its runs, timed or not, include those on the perfect crystal, and any on an element, but not those behind its hull of competing phases."]}}